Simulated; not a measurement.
{"formula": "TlAg3S2", "space_group": "Pbcn", "property": "spin–orbit splittings at the band edges", "method": {"name": "r²SCAN with spin–orbit coupling", "program": "dft", "known_error": "In our tests on 11 semiconductors with no atom heavier than tellurium, r²SCAN's split-off energies were typically 5% under the measured ones (in Carrier and Wei, arXiv:cond-mat/0403409), while its gaps are usually too narrow, and its spin splittings have had only one test against measurement (Sakano et al., arXiv:1205.3005)."}, "notes": ["The bands, and so the gap, were made self-consistent with spin–orbit coupling, with no atom moved.", "The crystal has an inversion, which with time reversal keeps every level twofold, so no band's spins are split.", "Coordinates of k are in the reciprocal axes of the conventional cell.", "The remaining notes are on the crystal's structure and ground state.", "r²SCAN puts Cu's and Ag's filled d levels too high, so such a compound's gap is typically 0.6 to 1.1 eV too narrow, and can close."], "structure": {"cell": {"a": 8.414, "b": 8.865, "c": 6.978}, "sites": [["Tl", "4c", 0, 0.0834, 0.25], ["Ag", "4c", 0, 0.6704, 0.25], ["Ag", "8d", 0.1747, 0.4028, 0.1114], ["S", "8d", 0.1806, 0.3282, 0.4797]], "relaxed_in": "r²SCAN", "starting_structure": "a measured one from the Crystallography Open Database"}, "values": {"r²SCAN_gap_without_the_coupling_eV": 0.99, "r²SCAN_gap_with_the_coupling_eV": 0.89, "valence_top_at": "near k = (0.01, 0, 0.3)", "conduction_bottom_at": "Γ", "valence_spin_splitting_meV": 0, "valence_spin_splitting_coefficient_α_eV_Å": 0, "conduction_spin_splitting_meV": 0, "conduction_spin_splitting_coefficient_α_eV_Å": 0}, "ground_state": {"method": "r²SCAN", "program": "dft", "energy_above_hull_meV_per_atom": 17, "magnetic_order": "none"}, "notes_on_the_results": {"notes": ["Without the coupling, neither edge is a threefold level that lies clear of the other bands, so no split-off energy is given."]}, "run_times": {"this_property": ["r²SCAN+SOC single point with band energies (24 atoms, 36 k-points, with a search for the band edges over many further k-points): 39 s on 16 vCPUs (AMD EPYC)."]}}